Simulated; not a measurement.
{"formula": "Ba2SrSi6", "space_group": "P6/mmm", "property": "orbital make-up of the electronic states", "method": {"name": "r²SCAN, with Löwdin's projections of the states", "program": "our DFT code", "known_error": "In our tests on 61 crystals, our DFT code and VASP agreed within 0.05 eV on a centre and 1 point on a share nine times in ten, but another choice of orbitals often changes a share by 10 to 60% of itself, and typically moves a centre by 0.1 eV, or by 0.3 for an early metal's d and 0.7 for a metal's p."}, "notes": ["Our DFT code projects the states on free atoms' orbitals, made orthogonal by Löwdin's method, and our own script averages over energy, so counts and shares are approximate.", "A shell's centre is the mean energy of the middle 80% of its filled states, over all its element's atoms, and its marks are the means around their 10% and 90% points. Its count includes its share of the bonds, so a formally empty shell has one too.", "Energies are from the Fermi level, and states are counted down to −17 eV. A shell may have gaps between its marks, so its centre is a mean and needn't be a level. Weight in a distant band can pull a mark far out, and the centre too.", "Densities of states are of both spins, and are converged to about 5%, except beside narrow peaks and in dips. Those at the Fermi level are averaged over about 0.1 eV, so beside a steep edge they take in its tail.", "The rest of the states lies in shells that aren't named, such as most elements' outer s, or in no orbital, as between the atoms. Most metals' empty p shells aren't projected on, so their neighbours' counts and shares take in part of that weight.", "The empty d shells of Ba and Sr are projected on for the shares, and not for the counts.", "The d shells of Ba and Sr are wide enough to take in part of the neighbours' states, so their weight at the Fermi level can be too high.", "These states are calculated without spin–orbit coupling, which would split Ba 5p."], "structure": {"cell": {"a": 7.119, "c": 5.002}, "sites": [["Ba", "2c", "1/3", "2/3", 0], ["Sr", "1a", 0, 0, 0], ["Si", "6k", 0.3324, 0, 0.5]], "relaxed_in": "r²SCAN", "starting_structure": "a calculated one from the Alexandria database"}, "values": {"filled_shells": {"Ba 5p": {"electrons_per_atom": 6.0, "centre_eV": -13.65, "lower_mark_eV": -13.9, "upper_mark_eV": -12.2}, "Si 3p": {"electrons_per_atom": 3.3, "centre_eV": -3.75, "lower_mark_eV": -8.7, "upper_mark_eV": -0.9}}, "states_at_the_fermi_level_per_eV_per_atom": 0.57, "mean_states_per_eV_per_atom_in_ranges_from_the_fermi_level": {"−1.5 to 0 eV": 0.42, "−0.3 to 0 eV": 0.56, "0 to 0.3 eV": 0.57, "0 to 1.5 eV": 0.45}, "shares_at_the_fermi_level_percent": {"Si 3p": 40, "Ba 5d": 21, "Sr 4d": 9, "the rest": 30}, "states_at_the_fermi_level_per_eV_per_atom_of_its_element": {"Ba 5d": 0.54, "Sr 4d": 0.46, "Si 3p": 0.35}}, "ground_state": {"method": "r²SCAN", "program": "our DFT code", "energy_above_hull_meV_per_atom": 76, "magnetic_order": "none"}, "notes_on_the_results": {"notes": ["Within 1.5 eV of the Fermi level the density of states, per eV and atom and averaged over about 0.1 eV, is highest (0.59) at −0.05 eV. Within 1.5 eV of the Fermi level it is lowest (0.29) at the lower end of that range."]}, "run_times": {"this_property": ["Our DFT code, r²SCAN single point with density of states, 2 runs (9 atoms, 252 k-points, 1,573-point k-mesh for the density of states): 8 to 9 s each on 16 vCPUs (AMD EPYC).", "Of these, the runs added for the analysis of the shells (methods run: r²SCAN) used 2.1 vCPU-minutes.", "Of these, the runs added for the analysis of the Fermi level (methods run: r²SCAN) used 2.4 vCPU-minutes.", "A calculation may also rest on runs that weren't added for it."]}}